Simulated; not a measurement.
{"formula": "C12H7BrN2O2S", "space_group": "P-1", "property": "relaxed structure and formation energy", "method": {"name": "r²SCAN+rVV10", "program": "dft", "known_error": "On molecular and organic crystals with hydrogen in our tests, none with a Hubbard U, it put 14 formation energies 0.1 eV per atom below their measured enthalpies, and made volumes 5% too small, on average. Its competing phases and elements may have used any of our builds. Put on one zero, their energies agreed within 0.13 meV per atom in nine of ten, but about one magnetic run in fifty ended in another state."}, "notes": ["The hull is built from a list of measured and predicted phases of these elements, in the same method. Most of those were relaxed by a learned potential and then loosely by DFT, which in a few left the potential's cell as it was.", "The formation energy leaves out zero-point energy, which matters with so much hydrogen.", "The cohesive energy is relative to free atoms, and not to free molecules.", "An organic compound can lie far above the hull and still keep, since its bonds change only over high barriers.", "The groups are judged by their atoms' distances, and leave out bonds to metals.", "A label such as C1 counts that element's sites, in the structure's order.", "The formation energy is relative to graphite, H₂ molecules, O₂ molecules, N₂ molecules, orthorhombic S₈ and solid Br₂.", "Our list of phases has no other structure of this formula, so none was compared.", "In a crystal of molecules, the gap in r²SCAN+rVV10 was typically 35 to 45% narrower than by G₀W₀ in our tests."], "structure": {"cell": {"a": 7.246, "b": 8.568, "c": 9.646, "alpha": 108.58, "beta": 93.43, "gamma": 96.13}, "sites": [["C", "2i", 0.0792, 0.3697, 0.0996], ["C", "2i", 0.1506, 0.833, 0.9729], ["C", "2i", 0.1541, 0.1017, 0.3419], ["C", "2i", 0.1655, 0.9469, 0.3592], ["C", "2i", 0.2193, 0.7409, 0.8484], ["C", "2i", 0.2259, 0.2492, 0.4529], ["C", "2i", 0.2477, 0.9466, 0.492], ["C", "2i", 0.2782, 0.8066, 0.5459], ["C", "2i", 0.3093, 0.2469, 0.5865], ["C", "2i", 0.3164, 0.0942, 0.6043], ["C", "2i", 0.3873, 0.0524, 0.7337], ["C", "2i", 0.395, 0.7841, 0.7873], ["H", "2i", 0.0863, 0.107, 0.2404], ["H", "2i", 0.1102, 0.8327, 0.2722], ["H", "2i", 0.2225, 0.9494, 0.0472], ["H", "2i", 0.2155, 0.3675, 0.4366], ["H", "2i", 0.3662, 0.3603, 0.6736], ["H", "2i", 0.455, 0.6738, 0.7265], ["H", "2i", 0.4966, 0.8605, 0.8779], ["O", "2i", 0.2408, 0.6579, 0.4846], ["O", "2i", 0.4525, 0.1428, 0.8548], ["N", "2i", 0.0184, 0.2298, 0.9973], ["N", "2i", 0.3628, 0.8788, 0.6892], ["S", "2i", 0.0621, 0.5663, 0.761], ["Br", "2i", 0.2999, 0.5047, 0.099]], "relaxed_in": "r²SCAN+rVV10", "before_relaxation": {"source": "a measured one from the Crystallography Open Database", "space_group": "P-1", "cell": {"a": 7.354, "b": 8.632, "c": 9.794, "alpha": 108.16, "beta": 93.79, "gamma": 96.41}, "sites": [["C", "2i", 0.0777, 0.3684, 0.0982], ["C", "2i", 0.15, 0.8298, 0.9708], ["C", "2i", 0.1622, 0.1023, 0.3465], ["C", "2i", 0.1704, 0.9486, 0.3629], ["C", "2i", 0.2143, 0.7411, 0.8487], ["C", "2i", 0.2303, 0.2468, 0.4553], ["C", "2i", 0.2488, 0.9476, 0.4951], ["C", "2i", 0.275, 0.8068, 0.548], ["C", "2i", 0.3093, 0.2443, 0.5887], ["C", "2i", 0.3148, 0.0923, 0.6056], ["C", "2i", 0.3832, 0.0498, 0.7342], ["C", "2i", 0.3877, 0.783, 0.7879], ["H", "2i", 0.1092, 0.1077, 0.2595], ["H", "2i", 0.1255, 0.8516, 0.2889], ["H", "2i", 0.2156, 0.9286, 0.031], ["H", "2i", 0.2237, 0.3472, 0.44], ["H", "2i", 0.356, 0.341, 0.6626], ["H", "2i", 0.4335, 0.6824, 0.7358], ["H", "2i", 0.4805, 0.8464, 0.8664], ["O", "2i", 0.2372, 0.6605, 0.4878], ["O", "2i", 0.4477, 0.1386, 0.8529], ["N", "2i", 0.0169, 0.2322, 0.9977], ["N", "2i", 0.3559, 0.8779, 0.6905], ["S", "2i", 0.0569, 0.5685, 0.7633], ["Br", "2i", 0.2978, 0.5012, 0.0981]]}}, "values": {"formation_energy_eV_per_atom": -0.101, "energy_above_hull_meV_per_atom": 292, "cohesive_energy_eV_per_atom": 5.25, "band_gap_eV": 2.5, "gap_is_direct": false, "least_direct_gap_eV": 2.56, "density_g_per_cm3": 1.91, "volume_Å3_per_atom": 11.23, "magnetic_order": "none", "covalent_groups_of_non_metals_per_formula_unit": {"C12H7BrN2O2S": 1}, "dimensions_of_bonding": 0, "is_polar": false, "nearest_neighbours_Å": {"C–H": 1.08, "C–O": 1.21, "C–N": 1.3, "C–C": 1.37, "C–S": 1.72, "C–Br": 1.87}, "neighbours": {"C1": "1 N at 1.30 Å, 1 S at 1.72 Å and 1 Br at 1.87 Å", "C2": "1 H at 1.08 Å, 1 C at 1.37 Å and 1 N at 1.37 Å (C–C–N 117°)", "C3, C4, C6 and C9": "1 H at 1.08 to 1.09 Å and 2 C at 1.38 to 1.40 Å (C–C–C 117 to 121°)", "C5": "2 C at 1.37 and 1.49 Å (127° apart) and 1 S at 1.72 Å", "C7 and C10": "3 C at 1.38 to 1.48 Å", "C8 and C11": "1 O at 1.21 Å, 1 N at 1.39 to 1.40 Å and 1 C at 1.48 Å", "C12": "2 H at 1.09 Å (109° apart), 1 N at 1.45 Å and 1 C at 1.49 Å (N–C–C 111°)", "H1, H2, H3, H4, H5, H6 and H7": "1 C at 1.08 to 1.09 Å", "O1 and O2": "1 C at 1.21 Å", "N1": "2 C at 1.30 and 1.37 Å (110° apart)", "N2": "3 C (1 at 1.39, 1 at 1.40 and 1 at 1.45 Å)", "S": "2 C at 1.72 Å (89° apart)", "Br": "1 C at 1.87 Å"}, "lowest_mixture_of_other_formulas": [{"formula": "C", "share_of_atoms": 0.44}, {"formula": "NH4Br", "space_group": "P-43m", "share_of_atoms": 0.24, "formation_energy_eV_per_atom": -0.6, "structure_is_from": "the Materials Project"}, {"formula": "NH4HCO3", "space_group": "Pccn", "share_of_atoms": 0.2, "formation_energy_eV_per_atom": -0.965, "structure_is_from": "the Materials Project"}, {"formula": "C3H3O3N3", "space_group": "C2/c", "share_of_atoms": 0.08, "formation_energy_eV_per_atom": -0.711, "structure_is_from": "the Materials Project"}, {"formula": "S", "share_of_atoms": 0.04}], "energy_above_that_mixture_meV_per_atom": 292}, "measured": ["Measured at an unlisted temperature: a = 7.354 Å, b = 8.632 Å, c = 9.794 Å, α = 108.16°, β = 93.79° and γ = 96.41° (Li et al., Acta Crystallographica E, 2006; COD 2209336). The relaxed volume is 3.8% smaller. In the measured cell, the relaxed fractional coordinates put every atom but H within 0.08 Å of its measured place, and every H within 0.25 Å. A measured place of H is often rough, above all where it was found with X-rays, which hardly see H and put it too near the atom that it is bonded to."], "notes_on_the_results": {"notes": ["DFT reaches this structure both by itself and after a learned potential has taken the relaxation's first steps. No distortion of lower symmetry was looked for, except any that an order of spins or orbitals brings, so the crystal may be unstable against one.", "The strongest bonds, judged by their lengths, form separate C₁₂H₇O₂N₂SBr groups, and the shortest contact between those is H–H at 2.27 Å. Between atoms other than H it is O–S at 3.11 Å.", "No moments survive from a start with parallel spins.", "The band gap is indirect, from the zone-boundary point k = (0.5, −0.5, 0) to the zone-boundary point k = (0, 0.5, 0). The least direct gap lies at a point near k = (−0.19, 0.46, 0.15). Here k is in the reciprocal axes of the conventional cell."]}, "run_times": {"relaxation_and_ground_state": ["The learned potential PET-MAD, first guess at the structure, which DFT may not use (50 atoms): 43 s on 4 vCPUs (AMD EPYC).", "r²SCAN+rVV10 single point, 2 runs (50 atoms, 18 k-points, spin-polarised): 12 to 16 s each on 16 vCPUs (AMD EPYC).", "r²SCAN+rVV10 relaxation, 5 runs (50 atoms): from 11 s (24 k-points, 2 steps) to 1.7 min (18 k-points, 16 steps) on 16 vCPUs, summing to 2.9 min.", "r²SCAN+rVV10 single point with band energies, 3 runs (50 atoms, 24 k-points): from 10 s (bands at 15 k-points) to 24 s (bands at 86 k-points) on 16 vCPUs (AMD EPYC), summing to 52 s.", "Together these used 71 vCPU-minutes."]}}